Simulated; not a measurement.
{"formula": "ZnInTiF6", "space_group": "C2/c", "property": "electric field gradients and quadrupole couplings", "method": {"name": "r²SCAN+U (U = 1.4 eV on Ti)", "program": "dft", "known_error": "In our tests on 74 crystals, none a known magnet or with a U, 83 quadrupole couplings lay typically 10% from the measured ones, but small ones can be far off, and in four salts with nearly degenerate d orbitals Fe's Mössbauer splittings were mostly 1.6 to 3 times too large."}, "notes": ["The gradients are for atoms at rest. Vzz is the tensor's principal value of largest size. A coupling is the size of eQVzz/h, for the isotope's tabulated quadrupole moment Q (Stone, IAEA, INDC(NDS)-0833, 2021). A site's number counts its element's sites in the structure's order.", "Spin–orbit coupling is left out, which can move the gradients at and beside In. In our tests it moved some heavy elements' by next to nothing, and Bi's in Bi₂Se₃ by over half.", "The gradients are those of the magnetic state, whose order, uneven filling of the orbitals or slight distortion can give a site a gradient or an asymmetry that the structure's symmetry forbids. Where it makes a site's atoms differ, the largest is given. An NQR line leaves out the hyperfine field of that order, which would split it.", "The remaining notes are on the crystal's structure and ground state.", "In our tests on five chlorides and bromides, the gap in r²SCAN with a U was up to 1.5 eV too narrow. We have tested no fluoride, whose gap may be several eV too narrow.", "r²SCAN+U can choose the wrong magnetic order, or give one to a crystal that really has none.", "A U can give moments to a compound with one d electron that really has none, as it does the metal SrVO₃, and VO₂, whose ions really pair.", "With a U, an order of the d orbitals can distort a crystal far more than it really does."], "caution": "Some of these results are doubtful; see the notes after them.", "structure": {"cell": {"a": 5.43, "b": 9.421, "c": 11.662, "beta": 90.11}, "sites": [["Zn", "4e", 0, 0.3299, 0.25], ["In", "4a", 0, 0, 0], ["Ti", "4e", 0, 0.6647, 0.25], ["F", "8f", 0.1206, 0.4985, 0.6591], ["F", "8f", 0.1806, 0.1927, 0.6584], ["F", "8f", 0.1924, 0.1884, 0.156]], "relaxed_in": "r²SCAN+U (U = 1.4 eV on Ti)", "starting_structure": "a calculated one from the Alexandria database"}, "values": {"sites": {"Zn": {"Vzz_1e21_V_per_m2": 1.69, "asymmetry": 0.01, "isotope": "67Zn", "quadrupole_coupling_size_MHz": 4.97, "highest_NQR_line_MHz": 1.49}, "In": {"Vzz_1e21_V_per_m2": -1.9, "asymmetry": 0.36, "Vzz_axis": "at 43° to its shortest bond (to F)", "isotope": "115In", "quadrupole_coupling_size_MHz": 35.5, "highest_NQR_line_MHz": 5.85}, "Ti": {"Vzz_1e21_V_per_m2": 7.85, "asymmetry": 0.7, "isotope": "49Ti", "quadrupole_coupling_size_MHz": 46.9, "highest_NQR_line_MHz": 9.52}, "F1": {"Vzz_1e21_V_per_m2": -4.9, "asymmetry": 0.65}, "F2": {"Vzz_1e21_V_per_m2": -4.08, "asymmetry": 0.83}, "F3": {"Vzz_1e21_V_per_m2": -5.16, "asymmetry": 0.62}}}, "ground_state": {"method": "r²SCAN+U", "program": "dft", "energy_above_hull_meV_per_atom": 56, "magnetic_order": "ferromagnetic", "kind_of_order_is_decided_in_this_method": false}, "notes_on_the_results": {"notes": ["By Löwdin's projections, In's p orbital along the axis of Vzz holds 0.18 electrons, and the two across it 0.14 each on average. These counts move charge from anions to cations, so they compare only between sites with like neighbours, and to about 0.03 electron. In our tests an imbalance of under 0.2 electron followed the gradient poorly.", "Where the asymmetry is near 1, Vzz's sign and axis say little.", "The remaining notes are on the crystal's structure and ground state.", "The crystal's relaxation began in space group P-31c with 18 atoms in the primitive cell, and didn't keep that symmetry.", "The magnetic order is undecided, since the lowest states are too close to rank with confidence.", "The electrons with a U may settle in several states, and this is the lowest that a search found in this cell."]}, "run_times": {"this_property": ["r²SCAN+U single point with electric field gradients (18 atoms, 147 k-points, spin-polarised): 30 s on 16 vCPUs (AMD EPYC).", "r²SCAN+U single point (18 atoms, 147 k-points, spin-polarised): 33 s on 16 vCPUs (AMD EPYC).", "Together these used 17 vCPU-minutes."]}}